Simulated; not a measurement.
{"property": "core-level binding energies and their shifts (XPS)", "surface": "α-cristobalite SiO₂(101) with 2.4 OSiMe₃ and 2.4 OH per nm²", "species": "benzotriazole (benzotriazole), adsorbed whole. No atom of it is within bonding distance of the surface. It donates 1 hydrogen bond and accepts 1 hydrogen bond.", "structure_from": "r²SCAN+rVV10 in our DFT code relaxed it, after a search with a learned potential. It's the lowest structure found in which the adsorbate stays whole, and its reactions, which may lead lower, weren't searched for. In that functional it lies at -1.04 eV from the clean slab and the free adsorbate.", "series": ["Core levels after adsorption of aromatic rings on α-cristobalite SiO₂(101) with 2.4 OSiMe₃ and 2.4 OH per nm², changing the ring", "Core levels after adsorption of benzotriazole on the metals, nitrides and oxides that meet in selective deposition, changing the surface"], "slab": "The slab was cut from the bulk crystal, with two sheets of tetrahedra. Its lowest layers are held at the bulk's places, and their cut bonds are capped with H. Its top was annealed with the learned potential PET-MAD-S 1.6, and r²SCAN+rVV10 then chose among several forms. SiMe₃ took the place of H in half of the silanols. Here its cell has 64 O, 36 Si, 53 H, 18 C and 3 N in all, on 1.63 nm², which makes 0.61 of the added species per nm². The groups are crowded, and this is one of several ways to place them.", "definition": "A binding energy is the energy that takes one electron out of that atom's core shell, with the other electrons relaxed and the nuclei held, as in the main line of an X-ray photoelectron spectrum (XPS). It counts from the clean face's vacuum level, with the substrate's own lines held where they are on the clean face, as spectra are aligned in practice. A measured spectrum counts from the sample's Fermi level, and so lies several eV lower, so it's the distances between the lines here, the substrate's included, that compare with one. A shift is this line less the other, so that a positive one is a higher binding energy. Its initial-state part is the change in the depth of the shell's Kohn–Sham level without a hole, and its final-state part is the rest, which is negative where the hole is better screened. Satellites, multiplets and vibrations are left out.", "method": "Plane-wave PAW DFT in VASP 6.6.1, in r²SCAN, HSE06 and PBEsol, all on that one structure, with a cutoff of 450 eV, real-space projectors, Gaussian smearing of 0.05 eV, the Γ point, and the Coulomb kernel cut off across the vacuum. The PAW files are O, Si_GW, H, C and N_GW. Each energy is the difference of two self-consistent total energies, with and without the hole (ΔSCF). The hole is spherical and has no spin, and the rest of the core is frozen. The runs have no spin. The electron leaves the slab. Our own classical correction turns the thin slab, with a hole in every cell, into a thick solid with one hole. It treats the hole as a charge in a layered dielectric (after Komsa and Pasquarello, Phys. Rev. Lett. 110, 095505, 2013), whose permittivity is the slab's own answer to a field in r²SCAN. With a hole the bands' fillings are held, with few or no empty bands, so VASP's warnings of too few bands and of their order are expected. The energy is minimised until a step gains under 3 meV, or for at most 16 steps (twice, if those still gain over 30), in PBEsol from the ground state's orbitals, and then in each other functional from the last one's. That aims at the state which grows out of the ground state, though where the hole pulls an empty level down, electrons can drift into it. Charges are Bader's, from critic2, and count the hole's own. They're only a rough guide to a shift, since a hole makes its atom's basin swell, and the border between two atoms of one element moves easily. So a species' gain of Bader electrons overstates what the hole draws from the slab, most of all where its atom is bonded to the surface. A bond here is a distance within about 0.4 Å of the sum of two covalent radii.", "scale": "The calculation gives only differences, so each functional is made to match one measured line of each element, which no shift depends on: N 1s at 405.52 eV in NH3 gas (as given by Jana and Herbert, 2023); C 1s at 290.84 eV in CH4 gas (as given by Wang and Chong, 2025); O 1s at 539.9 eV in H2O gas (as given by Ozaki et al., 2016); Si 2p3/2 at 107.1 eV in SiH4 gas (our estimate from the 107.3 eV that Ozaki et al., 2016 give for Si 2p, which we take for the doublet's centre).", "known_errors": "Our lab check was on OH, water and small molecules on oxides, half of them on TiO₂. r²SCAN missed 14 measured shifts between two lines of one element in one sample by 0.30 eV on average, or 11% of their mean size (HSE06 by 0.31 eV and PBEsol by 0.29 eV), and by 1.1 at most, and had the right sign in 14 of the 14 of 0.2 eV or more. It missed 4 distances between lines of unlike elements by 0.34 eV on average, or 0.16% (HSE06 by 0.26 eV and PBEsol by 0.53 eV), and by 0.5 at most. That met our own marks. It had no case like this one, with such a species on this sort of substrate, so these values' errors may be larger. On the molecules by which we chose the PAW files, r²SCAN's shifts differed on average from those of all-electron PySCF, whose whole core relaxes, by 0.04 eV for N (1%; 8 molecules; 0.02 eV in the final-state part alone), 0.05 eV for C (1%; 10 molecules; 0.03 eV in the final-state part alone), 0.03 eV for O (2%; 8 molecules; 0.05 eV in the final-state part alone) and 0.18 eV for Si (7%; 6 molecules; 0.11 eV in the final-state part alone). In tests on a few insulators and semiconductors, a line moved by 0.03 eV on average and 0.16 at most with the holes twice as far apart, at the same coverage (21 holes, in PBEsol); by 0.03 eV on average and 0.10 at most with a thicker slab (9 holes, in PBEsol); by 0.01 eV on average and 0.08 at most with a finer k-mesh (15 holes, in PBEsol); by 0.03 eV on average and 0.13 at most with a cutoff of 600 eV and exact projectors (9 holes, in r²SCAN). Between our thin slabs of one compound, the distance of the substrate's own lines from each other varies by up to about 0.4 eV (0.7 in SrTiO₃). No shift of a surface species from a free molecule was checked against measurements, and such a one also has the error of the face's vacuum level. The lines are for this coverage, and include the field of the species in the other cells. In three PBEsol tests outside metals, a quarter of the coverage moved a line by 0.14 to 0.37 eV, or 14 to 27% of the species' change to the vacuum level. A line also depends on its structure: bonds 0.02 Å shorter moved one molecule's Hf 4f by 0.22 eV.", "substrate": {"about": "Its own lines are of a hole on one atom near the clean slab's middle, which is only 7 Å under its outermost atoms, moved by their initial-state shifts to the mean of that element's atoms there.", "binding_energy_eV": {"Si 2p3/2": {"r²SCAN": 107.84, "HSE06": 107.87, "PBEsol": 107.58}, "O 1s": {"r²SCAN": 537.27, "HSE06": 537.23, "PBEsol": 537.22}}, "electronic_permittivity_in_the_slab's_middle_in_r²SCAN": 2.2, "change_of_the_vacuum_level_from_the_clean_face's_in_r²SCAN_eV": -0.16}, "lines": [{"line": "N 1s", "atom": "N1", "which_is": "N in benzotriazole (which has no bond to the surface), bonded to H, N and C", "atoms_like_it_with_itself": 1, "bond_lengths_ang": {"H": [1.01], "N": [1.35], "C": [1.35]}, "hydrogen_bonds": ["donated to O, 2.16 Å from the H"], "height_over_the_clean_face's_outermost_heavy_atom_ang": -1.5, "binding_energy_eV": {"r²SCAN": 406.01, "HSE06": 406.07, "PBEsol": 406.01}, "shifts": [{"from": "free benzotriazole's N bonded to H, C and N", "eV": {"r²SCAN": -0.91, "HSE06": -0.91, "PBEsol": -0.97}, "initial-state_part_in_r²SCAN_eV": 0.06, "final-state_part_in_r²SCAN_eV": -0.97}], "in_r²SCAN": {"bader_charge_without_and_with_the_hole_e": [-0.88, -0.97], "species'_gain_of_bader_electrons_with_the_hole": 0.09, "correction_for_the_hole's_images_already_included_eV": 2.26}}, {"line": "C 1s", "atom": "C2", "which_is": "C in benzotriazole (which has no bond to the surface), bonded to N and 2 C", "atoms_like_it_with_itself": 1, "bond_lengths_ang": {"N": [1.37], "C": [1.4, 1.41]}, "height_over_the_clean_face's_outermost_heavy_atom_ang": 0.7, "binding_energy_eV": {"r²SCAN": 290.52, "HSE06": 290.58, "PBEsol": 290.59}, "shifts": [{"from": "free benzotriazole's C bonded to N and 2 C (the one at 291.17 eV in r²SCAN, 1.38, 1.40 and 1.41 Å from its heavy neighbours)", "eV": {"r²SCAN": -0.65, "HSE06": -0.66, "PBEsol": -0.7}, "initial-state_part_in_r²SCAN_eV": 0.15, "final-state_part_in_r²SCAN_eV": -0.8}], "in_r²SCAN": {"bader_charge_without_and_with_the_hole_e": [0.45, -0.82], "species'_gain_of_bader_electrons_with_the_hole": 0.08, "correction_for_the_hole's_images_already_included_eV": 2.33}}, {"line": "C 1s", "atom": "C3", "which_is": "C in benzotriazole (which has no bond to the surface), bonded to N and 2 C", "atoms_like_it_with_itself": 1, "bond_lengths_ang": {"N": [1.35], "C": [1.4, 1.41]}, "height_over_the_clean_face's_outermost_heavy_atom_ang": -0.3, "binding_energy_eV": {"r²SCAN": 290.99, "HSE06": 291.06, "PBEsol": 291.03}, "shifts": [{"from": "free benzotriazole's C bonded to N and 2 C (the one at 291.79 eV in r²SCAN, 1.36, 1.39 and 1.41 Å from its heavy neighbours)", "eV": {"r²SCAN": -0.8, "HSE06": -0.81, "PBEsol": -0.84}, "initial-state_part_in_r²SCAN_eV": 0.03, "final-state_part_in_r²SCAN_eV": -0.83}], "in_r²SCAN": {"bader_charge_without_and_with_the_hole_e": [0.35, -0.79], "species'_gain_of_bader_electrons_with_the_hole": 0.08, "correction_for_the_hole's_images_already_included_eV": 2.3}}, {"line": "N 1s", "atom": "N4", "which_is": "N in benzotriazole (which has no bond to the surface), bonded to 2 N", "atoms_like_it_with_itself": 1, "bond_lengths_ang": {"N": [1.29, 1.35]}, "hydrogen_bonds": ["accepted from O, 1.75 Å from the H"], "height_over_the_clean_face's_outermost_heavy_atom_ang": -1.2, "binding_energy_eV": {"r²SCAN": 405.57, "HSE06": 405.7, "PBEsol": 405.61}, "shifts": [{"from": "free benzotriazole's N bonded to 2 N", "eV": {"r²SCAN": -0.59, "HSE06": -0.6, "PBEsol": -0.61}, "initial-state_part_in_r²SCAN_eV": 0.39, "final-state_part_in_r²SCAN_eV": -0.98}], "in_r²SCAN": {"bader_charge_without_and_with_the_hole_e": [-0.12, -0.39], "species'_gain_of_bader_electrons_with_the_hole": 0.1, "correction_for_the_hole's_images_already_included_eV": 2.28}}, {"line": "N 1s", "atom": "N5", "which_is": "N in benzotriazole (which has no bond to the surface), bonded to N and C", "atoms_like_it_with_itself": 1, "bond_lengths_ang": {"N": [1.29], "C": [1.37]}, "height_over_the_clean_face's_outermost_heavy_atom_ang": 0.0, "binding_energy_eV": {"r²SCAN": 404.54, "HSE06": 404.64, "PBEsol": 404.58}, "shifts": [{"from": "free benzotriazole's N bonded to N and C", "eV": {"r²SCAN": -0.64, "HSE06": -0.67, "PBEsol": -0.68}, "initial-state_part_in_r²SCAN_eV": 0.29, "final-state_part_in_r²SCAN_eV": -0.93}], "in_r²SCAN": {"bader_charge_without_and_with_the_hole_e": [-0.59, -0.71], "species'_gain_of_bader_electrons_with_the_hole": 0.09, "correction_for_the_hole's_images_already_included_eV": 2.29}}, {"line": "C 1s", "atom": "C6", "which_is": "C in benzotriazole (which has no bond to the surface), bonded to H and 2 C", "atoms_like_it_with_itself": 4, "bond_lengths_ang": {"H": [1.08], "C": [1.38, 1.41]}, "height_over_the_clean_face's_outermost_heavy_atom_ang": 1.3, "binding_energy_eV": {"r²SCAN": 289.92, "HSE06": 289.98, "PBEsol": 289.96}, "shifts": [{"from": "free benzotriazole's C bonded to H and 2 C (the mean of 4 such atoms, at 290.61 eV in r²SCAN, which lie from 290.48 to 290.77)", "eV": {"r²SCAN": -0.69, "HSE06": -0.68, "PBEsol": -0.73}, "initial-state_part_in_r²SCAN_eV": 0.07, "final-state_part_in_r²SCAN_eV": -0.76}], "in_r²SCAN": {"bader_charge_without_and_with_the_hole_e": [0.03, -1.21], "species'_gain_of_bader_electrons_with_the_hole": 0.07, "range_of_the_like_atoms'_initial-state_shifts_from_this_one_eV": [-0.1, 0.06], "correction_for_the_hole's_images_already_included_eV": 2.36}}], "agreement_of_the_functionals": {"shifts_whose_sign_they_agree_on": 6, "shifts_whose_sign_they_disagree_on": 0, "their_mean_span": "0.04 eV, or 6% of the shifts' mean size"}, "clean_face's_top_atoms'_binding_energies_in_r²SCAN_eV": ["C bonded to 3 H and Si, 0.0 Å deep: 289.00", "C bonded to 3 H and Si, 0.8 Å deep: 288.84", "C bonded to 3 H and Si, 1.9 Å deep: 288.60"], "structure": {"about": "In Å, with z along the outward normal. The atoms with lines are numbered, and the rest of the species and the slab's nearest atoms follow.", "cell_ang": [[12.857, 0.0, 0.0], [-2.052, 12.692, 0.0], [0.0, 0.0, 25.0]], "atoms": ["N1 0.00 0.00 0.00", "C2 0.15 -0.28 2.14", "C3 -0.57 0.42 1.16", "N4 0.98 -0.88 0.26", "N5 1.09 -1.07 1.53", "C6 -1.90 1.44 2.80", "C -1.19 0.75 3.81", "C -1.61 1.29 1.46", "C -0.16 -0.12 3.50", "H -1.46 0.91 4.84", "H -2.70 2.11 3.10", "H -2.17 1.80 0.69", "H -0.17 0.32 -0.95", "H 0.39 -0.65 4.26", "H 1.99 -1.24 -1.12", "O -1.30 1.92 -1.86", "O -0.54 -0.12 -3.20", "H -0.84 -2.73 0.68", "H 3.46 0.08 1.33", "O 2.56 -1.14 -1.92", "H -1.06 4.15 1.46", "H -1.49 2.86 -1.75", "Si -1.34 1.28 -3.36", "H -3.54 -0.71 0.63", "H -2.74 -0.98 -0.92", "H 0.99 2.87 1.43", "H 3.46 0.58 -0.36", "H -1.87 -2.47 2.08", "H 3.74 -2.66 1.07", "H 1.06 -4.22 1.05", "H 2.50 2.07 1.86", "C 4.10 0.37 0.49", "H 0.63 -4.16 -0.65", "C -1.70 -3.13 1.22", "Si -0.57 -1.63 -3.81", "O 2.43 2.63 -1.21", "C -3.55 -1.34 -0.27"]}, "run_times": ["the ground state of a slab in VASP, in PBEsol and then r²SCAN and then HSE06, with its answer to a field (174 atoms): 2,407 s on 16 vCPUs (AMD EPYC).", "a core hole of a slab in VASP, in PBEsol and then r²SCAN and then HSE06, 6 runs (174 atoms): 1,074 to 1,538 s each on 16 vCPUs (AMD EPYC, Intel Xeon)."]}